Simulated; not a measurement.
{"formula": "MnZrTaO6", "space_group": "P4_2nm", "property": "phonon spectrum", "method": {"name": "harmonic phonons by finite displacements in r²SCAN+U", "program": "Our DFT code for the forces and phonopy 4.13 for the dynamical matrices, with our own scripts for the force constants, their interpolation and the sums", "known_error": "In our tests of r²SCAN, 11 of 136 crystals with a measured structure had an imaginary mode, and in 7 crystals whose lowest mode was at 20i to 73i cm⁻¹, VASP's lay within 9 cm⁻¹ of it. Those tests had phonopy's usual interpolation, and not this one, which hasn't been tested against measurement. It's least sure for the softest sound waves, which it can make too stiff or too soft, above all in layers, chains or molecules."}, "notes": ["The force constants are from frozen waves at 8 distinct wavevectors, on a superlattice that is at least 9 Å across.", "Its magnetic state has less symmetry than its space group, as has any distortion that comes with it, which can split modes, and where it makes two kinds of one named point, the softer is listed.", "The LO–TO splitting is from Born charges and ε∞ found by perturbation theory in our DFT code with PBEsol+U, on the crystal as relaxed in PBEsol+U, with a U of 3.9 eV on Mn, so the longitudinal modes and the highest frequency are less sure than the rest.", "The zone's boundary is listed only where a wave doubles the cell.", "A negative frequency is an imaginary one.", "The values leave out spin–orbit coupling.", "The remaining notes are on the crystal's structure and ground state.", "In our tests on oxides, the gap in r²SCAN with a U missed measured ones by 0.5 eV on average, and was about as often too wide as too narrow.", "r²SCAN+U can choose the wrong magnetic order, or give one to a crystal that really has none."], "caution": "Some of these results are doubtful; see the notes after them.", "values": {"has_imaginary_modes": true, "most_imaginary_frequency_cm-1": -124, "most_imaginary_at": "M", "highest_frequency_cm-1": 807, "optical_frequencies_at_gamma_cm-1": [-100, -100, 60, 60, 122, 128, 142, 142, 163, 187, 187, 223, 223, 233, 261, 262, 262, 290, 292, 292, 297, 297, 300, 310, 314, 314, 318, 355, 367, 399, 413, 413, 434, 434, 440, 485, 485, 502, 527, 533, 533, 547, 590, 614, 614, 615, 663, 684, 726, 789, 807], "frequencies_at_zone_boundary_cm-1": {"M": [-124, -124, 48, 48, 76, 76, 99, 99, 143, 143, 180, 180, 206, 206, 230, 230, 251, 251, 255, 255, 280, 280, 298, 298, 313, 313, 322, 322, 322, 322, 341, 341, 395, 395, 435, 435, 447, 447, 472, 472, 498, 498, 515, 515, 543, 543, 621, 621, 674, 674, 732, 732, 792, 792], "A": [-122, -122, 67, 67, 91, 91, 122, 122, 145, 157, 189, 189, 221, 225, 225, 226, 231, 235, 242, 246, 247, 258, 258, 263, 306, 316, 316, 319, 351, 352, 366, 366, 423, 431, 434, 434, 441, 458, 467, 467, 481, 481, 491, 534, 540, 540, 622, 622, 660, 690, 727, 732, 783, 800], "Z": [-114, -114, 50, 50, 97, 97, 132, 132, 135, 135, 142, 142, 175, 175, 223, 223, 236, 236, 252, 252, 271, 271, 288, 288, 294, 294, 315, 315, 350, 350, 387, 387, 426, 426, 436, 436, 468, 468, 475, 475, 532, 532, 539, 539, 602, 602, 615, 615, 663, 663, 724, 724, 799, 799], "X": [77, 77, 103, 103, 114, 114, 144, 144, 157, 157, 173, 173, 205, 205, 226, 226, 236, 236, 244, 244, 282, 282, 293, 293, 308, 308, 312, 312, 348, 348, 373, 373, 398, 398, 421, 422, 443, 443, 497, 497, 509, 509, 538, 538, 583, 583, 631, 631, 668, 671, 713, 714, 795, 795], "R": [88, 88, 109, 109, 124, 124, 145, 145, 163, 163, 169, 169, 202, 202, 219, 219, 228, 228, 257, 257, 264, 264, 272, 272, 291, 291, 330, 330, 356, 356, 361, 361, 414, 414, 438, 438, 446, 446, 486, 486, 518, 518, 533, 533, 583, 583, 628, 628, 671, 671, 713, 713, 793, 793]}, "dispersion_cm-1": {"(ζ, 0, 0)": {"ζ = 0": [-100, -72, 0, 0, 0, 60, 72, 122, 128, 142, 142, 163, 187, 187, 223, 233, 239, 261, 262, 290, 291, 292, 295, 297, 300, 310, 310, 314, 318, 355, 362, 367, 399, 413, 413, 434, 439, 440, 485, 502, 503, 527, 533, 547, 590, 601, 614, 615, 663, 684, 720, 726, 789, 807], "ζ = 1/4*": [-7, 61, 74, 78, 96, 97, 127, 130, 149, 155, 161, 172, 180, 180, 215, 217, 239, 254, 265, 274, 276, 285, 287, 297, 306, 310, 317, 328, 331, 345, 367, 373, 385, 417, 418, 432, 439, 442, 488, 492, 517, 521, 529, 538, 586, 597, 618, 627, 664, 677, 713, 723, 789, 803], "ζ = 1/2": [77, 77, 103, 103, 114, 114, 144, 144, 157, 157, 173, 173, 205, 205, 226, 226, 236, 236, 244, 244, 282, 282, 293, 293, 308, 308, 312, 312, 348, 348, 373, 373, 398, 398, 422, 422, 443, 443, 497, 497, 509, 509, 538, 538, 583, 583, 631, 631, 669, 669, 714, 714, 795, 795]}, "(ζ, ζ, 0)": {"ζ = 0": [-100, -72, 0, 0, 0, 60, 72, 122, 128, 142, 142, 163, 187, 187, 223, 233, 239, 261, 262, 290, 291, 292, 295, 297, 300, 310, 310, 314, 318, 355, 362, 367, 399, 413, 413, 434, 439, 440, 485, 502, 503, 527, 533, 547, 590, 601, 614, 615, 663, 684, 720, 726, 789, 807], "ζ = 1/4*": [-46, 54, 58, 69, 86, 106, 124, 139, 147, 158, 176, 183, 192, 193, 207, 229, 242, 254, 260, 272, 274, 283, 284, 294, 294, 307, 321, 332, 341, 348, 351, 372, 379, 417, 420, 428, 440, 444, 484, 496, 506, 507, 523, 542, 563, 581, 617, 624, 669, 673, 717, 734, 791, 798], "ζ = 1/2": [-124, -124, 48, 48, 76, 76, 99, 99, 143, 143, 180, 180, 206, 206, 230, 230, 251, 251, 255, 255, 280, 280, 298, 298, 313, 313, 322, 322, 322, 322, 341, 341, 395, 395, 435, 435, 447, 447, 472, 472, 498, 498, 515, 515, 543, 543, 621, 621, 674, 674, 732, 732, 792, 792]}, "(0, 0, ζ)": {"ζ = 0": [-100, -100, 0, 0, 0, 60, 60, 122, 128, 142, 142, 163, 187, 187, 223, 223, 233, 261, 262, 262, 291, 292, 292, 297, 297, 310, 314, 314, 318, 333, 367, 399, 413, 413, 434, 434, 440, 485, 485, 498, 526, 533, 533, 547, 590, 613, 614, 614, 655, 663, 706, 726, 791, 807], "ζ = 1/4*": [-108, -108, 38, 38, 74, 79, 79, 132, 138, 138, 138, 155, 179, 179, 231, 231, 234, 245, 257, 257, 262, 290, 290, 295, 295, 297, 314, 314, 335, 346, 375, 396, 419, 419, 435, 435, 448, 481, 481, 488, 531, 533, 533, 545, 594, 610, 615, 615, 658, 664, 713, 727, 794, 805], "ζ = 1/2": [-114, -114, 50, 50, 97, 97, 132, 132, 135, 135, 142, 142, 175, 175, 223, 223, 236, 236, 252, 252, 271, 271, 288, 288, 294, 294, 315, 315, 350, 350, 387, 387, 426, 426, 436, 436, 468, 468, 475, 475, 532, 532, 539, 539, 602, 602, 615, 615, 663, 663, 724, 724, 799, 799]}}, "density_of_states": {"bin_width_cm-1": 50, "percent_of_modes": [1, 6, 8, 8, 9, 13, 7, 6, 9, 6, 7, 3, 4, 4, 4, 3, 0], "percent_imaginary": 1.5}, "mean_frequency_cm-1": null, "zero_point_energy_meV_per_atom": null, "vibrational_entropy_J_per_K_mol_atoms": null, "isochoric_heat_capacity_J_per_K_mol_atoms": null}, "structure": {"cell": {"a": 4.794, "c": 9.219}, "sites": [["Mn", "2a", 0, 0, 0], ["Zr", "2a", 0, 0, 0.3329], ["Ta", "2a", 0, 0, 0.6657], ["O", "4c", 0.1867, 0.1867, 0.8375], ["O", "4c", 0.19, 0.19, 0.5112], ["O", "4c", 0.1999, 0.1999, 0.1616]], "relaxed_in": "r²SCAN+U (U = 1.7 eV on Mn)", "starting_structure": "a calculated one from the Alexandria database"}, "ground_state": {"method": "r²SCAN+U", "program": "our DFT code", "energy_above_hull_meV_per_atom": 46, "magnetic_order": "antiferromagnetic"}, "notes_on_the_results": {"notes": ["For the interpolation, each force constant, apart from the dipoles' part, which is summed by Ewald's method, is shared among its pair's periodic images, with weights that fall as the seventh power of their distance, and the shares are then adjusted to meet Born and Huang's conditions of rotational invariance and zero stress. That leaves the modes at the superlattice's own wavevectors as they were calculated.", "There are imaginary modes at 4 of the 8 wavevectors that were calculated. The lowest calculated mode is 124i cm⁻¹ at M. It has 92% of its kinetic energy on O. O moves furthest. So the crystal would distort at 0 K, unless zero-point motion prevents it. Heat can make such a structure stable, which harmonic phonons can't show.", "The optical frequencies at Γ are without the shift of the longitudinal modes, which takes none above the highest.", "The sums over the modes don't count as values, since they need every mode to be real. With every imaginary mode, which is 1.5% of all, taken as a real one of the same size, the sums over the zone give a mean frequency of 359 cm⁻¹, a zero-point energy of 66.8 meV per atom, and at 298 K an entropy of 19.4 and a heat capacity of 19.0 J/(K·mol of atoms). The lowest gap in the spectrum runs from 631 to 655 cm⁻¹.", "The forces are those of its calculated antiferromagnetic order at 0 K.", "The dispersion's lines are in the reciprocal axes of the conventional cell, and run from Γ up to the wave that doubles the primitive cell. A point with * is interpolated, which is least sure for the lowest branches, and can make a real mode imaginary, or an imaginary one real. At ζ = 0 the longitudinal modes have their shift for that direction. On a superlattice under 10 Å across, a low mode with * can be off by half or more, as one was in our test of HfVGe. The moments make some equivalent directions unlike. Each line is only one of those, and its indices don't say which."]}, "run_times": {"this_property": ["Our DFT code, r²SCAN+U single point, 245 runs (spin-polarised): from 52 s (36 atoms, 64 k-points) to 4.6 min (72 atoms, 32 k-points) on 16 vCPUs, summing to 8.4 h.", "Our DFT code, PBEsol+U single point, 2 runs (36 atoms, 24 k-points, spin-polarised): 25 to 50 s each on 4 vCPUs (AMD EPYC).", "Our DFT code, PBEsol+U single point (36 atoms, 90 k-points, spin-polarised): 32 s on 16 vCPUs (AMD EPYC).", "Our DFT code, PBEsol+U search for the lowest filling of the orbitals (36 atoms, 12 k-points, spin-polarised, light settings): 28 s on 4 vCPUs (AMD EPYC).", "Our DFT code, PBEsol+U relaxation (36 atoms, 24 k-points, spin-polarised, 6 steps): 24 s on 16 vCPUs (AMD EPYC).", "Our DFT code, PBEsol+U single point with band energies, 3 runs (36 atoms, 90 k-points, spin-polarised): from 52 s (bands at 27 k-points) to 66 s (bands at 67 k-points) on 16 vCPUs (AMD EPYC), summing to 2.9 min.", "Our DFT code, PBEsol+U DFPT permittivity and Born charges with their ground state (36 atoms, 60 k-points, further k-points of its own for the field's response, spin-polarised): 1.8 min on 16 vCPUs (AMD EPYC).", "phonopy, phonon spectrum and thermal properties from given force constants (18 atoms): 6 s on 4 vCPUs (AMD EPYC).", "phonopy, phonon spectrum and thermal properties from given force constants (18 atoms): 52 s on 1 vCPU (Intel Xeon).", "phonopy, phonon density of states from given force constants (18 atoms): 15 s on 1 vCPU (Intel Xeon).", "phonopy, phonon dispersion from given force constants (18 atoms): 1 s on 1 vCPU (Intel Xeon).", "Together these used 136 vCPU-hours."]}}